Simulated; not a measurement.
{"formula": "LaAu3(CN)6·3H2O", "space_group": "P6_3/mcm", "property": "lattice thermal conductivity", "of": {"temperature_K": 600}, "method": {"name": "the phonons' Boltzmann equation with three-phonon, four-phonon and isotope scattering, and wave-like tunnelling between branches, on forces from r²SCAN+rVV10", "program": "The DFT code, phono3py 4.13 and FourPhonon 1.3, with our own scripts for the force constants", "known_error": "In our tests near 300 K, some in PBEsol, crystals that were too anharmonic for this method or had imaginary modes came out at 0.3 to 4 times the measured value."}, "notes": ["Wavevectors q are in the reciprocal axes of the conventional cell.", "The values leave out spin–orbit coupling.", "The remaining notes are on the crystal's structure and ground state.", "In our tests on compounds of Rh, Ir, Pd, Pt or Au with oxygen or a halogen, the gap in r²SCAN+rVV10 was typically 30 to 50% narrower than HSE06's, which may itself be too wide.", "With spin–orbit coupling a gap in r²SCAN+rVV10 is usually too narrow, so it needn't be nearer the real one than the gap without."], "caution": "Some of these results are doubtful; see the notes after them.", "values": {"conductivity_W_per_m_K": null}, "structure": {"cell": {"a": 6.427, "c": 19.101}, "sites": [["La", "2a", 0, 0, 0.25], ["Au", "6f", 0.5, 0, 0], ["C", "12k", 0.3629, 0, 0.0927], ["O", "6g", 0.6132, 0, 0.25], ["N", "12k", 0.2809, 0, 0.1469], ["H", "12k", 0.4774, 0, 0.7092]], "relaxed_in": "r²SCAN+rVV10", "starting_structure": "a measured one from the Crystallography Open Database"}, "ground_state": {"method": "r²SCAN+rVV10", "program": "dft", "energy_above_hull_meV_per_atom": 268, "magnetic_order": "none"}, "notes_on_the_results": {"notes": ["The conductivity isn't settled, since at 600 K the calculated widths of its phonons are on average 88.2% of their frequencies, counting none as over 100%, and we trust this perturbation theory only up to 8%. Without four-phonon scattering, whose calculated rates are unsure once they are so high, the mean width would be 9.6%. The fitted force constants give no imaginary phonon.", "The solution itself came to 1.21 W/(m K), as a mean over directions. That and the figures below may be far off, and count as no values. In our tests, crystals that were too anharmonic mostly came out at 0.4 to 0.9 times their measured conductivities, but CuI at 4 times. The force constants were fitted to the forces in 28 randomly displaced supercells, with Born charges found by perturbation theory with r²SCAN.", "By direction, the solution came to 0.57 W/(m K) in the plane of a and b, and 2.47 along c.", "The heat capacity is 2.39 MJ/(m³ K). In displacements as large as classical thermal motion's, the cubic forces are 25% of the harmonic ones. The strongest bonds set that figure, which says little of a loosely held atom. Over all the modes, most of which carry little heat, the phonons' widths are on average 88.2% of their frequencies, and would be 9.6% without four-phonon scattering. Four-phonon collisions make 84% of the scattering of those that carry the heat.", "Half of the heat is carried by phonons below 40 cm⁻¹, and nine tenths below 130, in a spectrum that reaches 3664 and whose widest gap runs from 2219 to 3566. Half is carried by free paths of over 0.30 nm, in modes that hold 1.7% of the heat capacity. Half is carried by phonons that are faster than 1.4 km/s, and half by those that live longer than 0.24 ps. These medians follow whichever modes still carry the heat, so more scattering can raise them. Those figures are of the mean over directions. In the worst one, half of the heat is carried by modes that hold 1.1% of the heat capacity, and the carriers' velocities have a median component that way of 0.74 km/s, and their lifetimes a median of 0.24 ps. In the best, those are 0.72%, 1.5 km/s and 0.27 ps.", "By frequency, in steps of 20 cm⁻¹ from zero, the shares of the heat are 24, 26, 14, 14, 6, 5, 2, 2, 1 and 4%, with 2% above 200. By branch, counted from the lowest at each wavevector, the first 6 carry 16, 15, 5, 9, 6 and 1%, and the other 144 together 49%.", "These are the 8 modes with the largest shares of the heat on this mesh of 75 wavevectors, each with its number of equivalent wavevectors, its frequency, speed and lifetime, and their joint share: branch 2 at q = (0, 0, 1/3), ×2, 12 cm⁻¹, 1.9 km/s, 3.5 ps, 7.6%; branch 1 at q = (0, 0, 1/3), ×2, 12 cm⁻¹, 1.9 km/s, 3.5 ps, 7.6%; branch 1 at q = (1/5, 0, 0), ×6, 16 cm⁻¹, 1.3 km/s, 0.55 ps, 4.0%; branch 20 at q = (2/5, 1/5, 1/3), ×12, 77 cm⁻¹, 2.4 km/s, 0.12 ps, 2.8%; branch 2 at q = (1/5, 0, 1/3), ×12, 20 cm⁻¹, 1.1 km/s, 0.29 ps, 2.6%; branch 17 at q = (2/5, 1/5, 1/3), ×12, 60 cm⁻¹, 3.1 km/s, 0.06 ps, 2.5%; branch 4 at q = (1/5, 0, 0), ×6, 29 cm⁻¹, 1.8 km/s, 0.17 ps, 2.4%; branch 4 at q = (1/5, 0, 1/3), ×12, 28 cm⁻¹, 1.3 km/s, 0.33 ps, 2.3%. The modes nearest Γ also stand for the longer waves that the mesh misses, so their shares, and those of the lowest frequencies, depend on the mesh. The four-phonon rates are sampled at random, so the lifetime and share of a mode that is scattered mostly that way can be far off.", "It would be 24% higher without four-phonon scattering, the same with one isotope of each element, and the same by relaxation times. Tunnelling between modes gives 98% of it, or 1.2 W/(m K), which is left out of the shares of the heat above. In grains of 100 nm, whose walls scatter every phonon, it is 1.21 W/(m K), or 100% as much. That includes 1.2 W/(m K) of tunnelling, which was calculated again with the walls' scattering added to the modes' widths. Of the heat in those grains, tunnelling aside, half is carried below 40 cm⁻¹ and nine tenths below 130, and the lowest three branches carry 35%. With tunnelling, the conductivity within such a grain is 0.57 W/(m K) along a, 0.57 along b and 2.47 along c. Tunnelling isn't calculated again for the mean values without four-phonon scattering and with one isotope of each element, but is held at 1.2 W/(m K).", "By the fitted force constants, the lowest optical mode at Γ is 27 cm⁻¹, moving the atoms mostly perpendicular to c, with 93% of its kinetic energy on Au; and the lowest mode of the waves that double the cell, at A, is 18 cm⁻¹, moving the atoms mostly perpendicular to c, with 70% of its kinetic energy on Au and 11% on La. Under 40 cm⁻¹ the fit can be off by tens of cm⁻¹, and can hide a weak instability. A mode can be low because its atoms are heavy, so these shares needn't show which atom is held most loosely.", "At 600 K its phonons are strongly damped. Heat then also shifts their frequencies, which is left out, and can change the value by a third or more. The widths and the four-phonon share may be too high, and the conductivity too low, since the crystal has stiff bonds, with phonons up to 3664 cm⁻¹, and where such bonds swing, as in a molecular ion, this method can overstate four-phonon scattering. Hydrogen's zero-point motion is large, and its effect on the force constants is left out. In our test, r²SCAN gave LiH 1.5 times its measured conductivity, and NaH 3 times a pressed pellet's.", "A separate calculation of its harmonic spectrum, by frozen waves, found no imaginary mode at its own wavevectors.", "The remaining notes are on the crystal's structure and ground state.", "Its volume ends 5% smaller than in the measured structure from which it began.", "The ground state's band edges weren't searched for again with spin–orbit coupling, so its gap with that may be too wide."]}, "run_times": {"this_property": ["Drawing of randomly displaced supercells: 4 s on 4 vCPUs (AMD EPYC).", "r²SCAN+rVV10 single point, 32 runs: from 16 s (150 atoms, 3 k-points) to 93 s (250 atoms, 2×2×2 k-mesh) on 16 vCPUs (AMD EPYC), summing to 21 min.", "r²SCAN DFPT permittivity and Born charges with their ground state (50 atoms, 50 k-points, 147-point k-mesh for the density and further k-points of its own for the field's response): 3.4 min on 16 vCPUs (AMD EPYC).", "phono3py and FourPhonon, phonon Boltzmann transport with three-phonon scattering and randomly sampled four-phonon processes, after a fit of force constants to given forces (50 atoms, 75 three-phonon q-points): 8.9 min on 16 vCPUs (AMD EPYC).", "Together these used 8.8 vCPU-hours."]}}